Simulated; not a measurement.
{"series": "on hydroxylated wurtzite ZnO(0001), with 5.6 bridging OH per nm²: SnL₄ binds at O–H and loses L as HL", "what_changes": "the ligand L", "about": "These values are gathered from the members' own records, and the series may have further members that aren't given here. A pair of members is compared in the methods that have both. The methods disagree on it if two put it in opposite orders, each by more than any stated margin, and it's otherwise too close to tell if one is within that margin. Signs are counted likewise. A percentage is null where the mean size is within the margin. Agreement between methods doesn't show that they're right.", "quantities": [{"quantity": "the barrier from the lowest earlier minimum on the surface to the saddle, in eV", "methods_and_checks": ["Plane-wave PAW DFT on slabs in the DFT code, with no zero-point terms. A learned potential proposed the structures, r²SCAN+rVV10 converged them, and any other method is a single point on those. This sort of step missed our check against measurements. Against 4 measured apparent activation energies, of silanes with silica's OH and of water with Al–CH₃, with zero-point terms added, r²SCAN+rVV10 was off by 0.27 eV on average (31% of their mean size), and too low in 2. On the same structures the error was 0.26 eV (30%) in HSE06-D3(BJ), 0.28 eV (33%) in rev-vdW-DF2, 0.48 eV (56%) in RPBE. Of 5 differences over 0.3 eV between those cases, r²SCAN+rVV10 had the right sign in 3, and was off by 0.45 eV (55%) on average. One reference was measured in supercritical CO₂, and one is our slope through two measured rates. No barrier of a metal precursor, or on a nitride, was checked. As a rough test of energies, one molecule's ligand exchanges in r²SCAN+rVV10 released this share of a whole cycle's measured heat, which includes the film's condensation: 72% for Al₂O₃. RPBE has no dispersion term, so can put a state that dispersion binds, as it does a large adsorbed molecule, far too high. The methods' agreement is therefore also counted without it."], "members": [{"member": "Br", "note": "Only a later part of the step has a saddle."}, {"member": "I", "note": "Its own record lists a doubt. Its barrier is out of a deeper well, in which a ligand has passed to the surface.", "r²SCAN+rVV10": 2.43, "HSE06-D3(BJ)": 2.55, "rev-vdW-DF2": 2.1, "RPBE": 1.77, "ωB97M-V": 2.47}, {"member": "Me", "r²SCAN+rVV10": 0.61, "HSE06-D3(BJ)": 0.73, "rev-vdW-DF2": 0.72, "RPBE": 1.12, "ωB97M-V": 0.76}, {"member": "OMe (monomer)", "note": "Its own record lists a doubt.", "r²SCAN+rVV10": 0.7, "HSE06-D3(BJ)": 0.65, "rev-vdW-DF2": 0.63, "RPBE": 0.18, "ωB97M-V": 0.72}], "agreement": {"margin": 0.03, "all methods but RPBE": {"on_each_member's_sign": {"agree": 3, "disagree": 0}, "on_each_pair's_order": {"agree": 2, "disagree": 1}}, "all methods": {"on_each_member's_sign": {"agree": 3, "disagree": 0}, "on_each_pair's_order": {"agree": 2, "disagree": 1}}, "HSE06-D3(BJ) against r²SCAN+rVV10": {"on_each_member's_sign": {"agree": 3, "disagree": 0}, "on_each_pair's_order": {"agree": 2, "disagree": 1}, "mean_difference": 0.0633, "mean_absolute_difference_as_percent_of_the_mean_size": 7.8, "mean_absolute_difference_in_changes_between_members_as_percent_of_their_mean_size": 9.3}, "rev-vdW-DF2 against r²SCAN+rVV10": {"on_each_member's_sign": {"agree": 3, "disagree": 0}, "on_each_pair's_order": {"agree": 2, "disagree": 1}, "mean_difference": -0.0967, "mean_absolute_difference_as_percent_of_the_mean_size": 13.6, "mean_absolute_difference_in_changes_between_members_as_percent_of_their_mean_size": 24.2}, "ωB97M-V against r²SCAN+rVV10": {"on_each_member's_sign": {"agree": 3, "disagree": 0}, "on_each_pair's_order": {"agree": 2, "disagree": 1}, "mean_difference": 0.07, "mean_absolute_difference_as_percent_of_the_mean_size": 5.6, "mean_absolute_difference_in_changes_between_members_as_percent_of_their_mean_size": 7.1}, "RPBE against r²SCAN+rVV10": {"on_each_member's_sign": {"agree": 3, "disagree": 0}, "on_each_pair's_order": {"agree": 2, "disagree": 1}, "mean_difference": -0.223, "mean_absolute_difference_as_percent_of_the_mean_size": 45.2, "mean_absolute_difference_in_changes_between_members_as_percent_of_their_mean_size": 64.3}}}, {"quantity": "the largest rise on the whole way from the reactants to the products, any desorption included, in eV", "methods_and_checks": ["Plane-wave PAW DFT on slabs in the DFT code, with no zero-point terms. A learned potential proposed the structures, r²SCAN+rVV10 converged them, and any other method is a single point on those. This sort of step missed our check against measurements. Against 4 measured apparent activation energies, of silanes with silica's OH and of water with Al–CH₃, with zero-point terms added, r²SCAN+rVV10 was off by 0.27 eV on average (31% of their mean size), and too low in 2. On the same structures the error was 0.26 eV (30%) in HSE06-D3(BJ), 0.28 eV (33%) in rev-vdW-DF2, 0.48 eV (56%) in RPBE. Of 5 differences over 0.3 eV between those cases, r²SCAN+rVV10 had the right sign in 3, and was off by 0.45 eV (55%) on average. One reference was measured in supercritical CO₂, and one is our slope through two measured rates. No barrier of a metal precursor, or on a nitride, was checked. As a rough test of energies, one molecule's ligand exchanges in r²SCAN+rVV10 released this share of a whole cycle's measured heat, which includes the film's condensation: 72% for Al₂O₃. RPBE has no dispersion term, so can put a state that dispersion binds, as it does a large adsorbed molecule, far too high. The methods' agreement is therefore also counted without it."], "members": [{"member": "Br", "note": "Only a later part of the step has a saddle."}, {"member": "I", "note": "Its own record lists a doubt. Its barrier is out of a deeper well, in which a ligand has passed to the surface.", "r²SCAN+rVV10": 2.44, "HSE06-D3(BJ)": 2.63, "rev-vdW-DF2": 2.15, "RPBE": 1.77, "ωB97M-V": 2.47}, {"member": "Me", "r²SCAN+rVV10": 0.61, "HSE06-D3(BJ)": 0.73, "rev-vdW-DF2": 0.72, "RPBE": 1.72, "ωB97M-V": 0.76}, {"member": "OMe (monomer)", "note": "Its own record lists a doubt.", "r²SCAN+rVV10": 1.38, "HSE06-D3(BJ)": 1.21, "rev-vdW-DF2": 1.16, "RPBE": 0.18, "ωB97M-V": 1.26}], "agreement": {"margin": 0.03, "all methods but RPBE": {"on_each_member's_sign": {"agree": 3, "disagree": 0}, "on_each_pair's_order": {"agree": 3, "disagree": 0}}, "all methods": {"on_each_member's_sign": {"agree": 3, "disagree": 0}, "on_each_pair's_order": {"agree": 2, "disagree": 1}}, "HSE06-D3(BJ) against r²SCAN+rVV10": {"on_each_member's_sign": {"agree": 3, "disagree": 0}, "on_each_pair's_order": {"agree": 3, "disagree": 0}, "mean_difference": 0.0467, "mean_absolute_difference_as_percent_of_the_mean_size": 10.8, "mean_absolute_difference_in_changes_between_members_as_percent_of_their_mean_size": 19.7}, "rev-vdW-DF2 against r²SCAN+rVV10": {"on_each_member's_sign": {"agree": 3, "disagree": 0}, "on_each_pair's_order": {"agree": 3, "disagree": 0}, "mean_difference": -0.133, "mean_absolute_difference_as_percent_of_the_mean_size": 14.0, "mean_absolute_difference_in_changes_between_members_as_percent_of_their_mean_size": 21.9}, "ωB97M-V against r²SCAN+rVV10": {"on_each_member's_sign": {"agree": 3, "disagree": 0}, "on_each_pair's_order": {"agree": 3, "disagree": 0}, "mean_difference": 0.02, "mean_absolute_difference_as_percent_of_the_mean_size": 6.8, "mean_absolute_difference_in_changes_between_members_as_percent_of_their_mean_size": 14.8}, "RPBE against r²SCAN+rVV10": {"on_each_member's_sign": {"agree": 3, "disagree": 0}, "on_each_pair's_order": {"agree": 2, "disagree": 1}, "mean_difference": -0.253, "mean_absolute_difference_as_percent_of_the_mean_size": 67.3, "mean_absolute_difference_in_changes_between_members_as_percent_of_their_mean_size": 126.2}}}, {"quantity": "the saddle's energy from the gas, in eV", "methods_and_checks": ["Plane-wave PAW DFT on slabs in the DFT code, with no zero-point terms. A learned potential proposed the structures, r²SCAN+rVV10 converged them, and any other method is a single point on those. This sort of step missed our check against measurements. Against 4 measured apparent activation energies, of silanes with silica's OH and of water with Al–CH₃, with zero-point terms added, r²SCAN+rVV10 was off by 0.27 eV on average (31% of their mean size), and too low in 2. On the same structures the error was 0.26 eV (30%) in HSE06-D3(BJ), 0.28 eV (33%) in rev-vdW-DF2, 0.48 eV (56%) in RPBE. Of 5 differences over 0.3 eV between those cases, r²SCAN+rVV10 had the right sign in 3, and was off by 0.45 eV (55%) on average. One reference was measured in supercritical CO₂, and one is our slope through two measured rates. No barrier of a metal precursor, or on a nitride, was checked. As a rough test of energies, one molecule's ligand exchanges in r²SCAN+rVV10 released this share of a whole cycle's measured heat, which includes the film's condensation: 72% for Al₂O₃. RPBE has no dispersion term, so can put a state that dispersion binds, as it does a large adsorbed molecule, far too high. The methods' agreement is therefore also counted without it."], "members": [{"member": "Br", "note": "Only a later part of the step has a saddle."}, {"member": "I", "note": "Its own record lists a doubt. Its barrier is out of a deeper well, in which a ligand has passed to the surface.", "r²SCAN+rVV10": -1.09, "HSE06-D3(BJ)": -1.4, "rev-vdW-DF2": -0.82, "RPBE": 0.68, "ωB97M-V": -0.99}, {"member": "Me", "r²SCAN+rVV10": -0.04, "HSE06-D3(BJ)": 0.01, "rev-vdW-DF2": 0.35, "RPBE": 1.72, "ωB97M-V": 0.13}, {"member": "OMe (monomer)", "note": "Its own record lists a doubt.", "r²SCAN+rVV10": -2.65, "HSE06-D3(BJ)": -2.66, "rev-vdW-DF2": -2.2, "RPBE": -0.79, "ωB97M-V": -2.46}], "agreement": {"margin": 0.03, "all methods but RPBE": {"on_each_member's_sign": {"agree": 2, "disagree": 1}, "on_each_pair's_order": {"agree": 3, "disagree": 0}}, "all methods": {"on_each_member's_sign": {"agree": 1, "disagree": 2}, "on_each_pair's_order": {"agree": 3, "disagree": 0}}, "HSE06-D3(BJ) against r²SCAN+rVV10": {"on_each_member's_sign": {"agree": 2, "disagree": 0, "too_close_to_tell": 1}, "on_each_pair's_order": {"agree": 3, "disagree": 0}, "mean_difference": -0.09, "mean_absolute_difference_as_percent_of_the_mean_size": 9.8, "mean_absolute_difference_in_changes_between_members_as_percent_of_their_mean_size": 13.8}, "rev-vdW-DF2 against r²SCAN+rVV10": {"on_each_member's_sign": {"agree": 2, "disagree": 1}, "on_each_pair's_order": {"agree": 3, "disagree": 0}, "mean_difference": 0.37, "mean_absolute_difference_as_percent_of_the_mean_size": 29.4, "mean_absolute_difference_in_changes_between_members_as_percent_of_their_mean_size": 6.9}, "ωB97M-V against r²SCAN+rVV10": {"on_each_member's_sign": {"agree": 2, "disagree": 1}, "on_each_pair's_order": {"agree": 3, "disagree": 0}, "mean_difference": 0.153, "mean_absolute_difference_as_percent_of_the_mean_size": 12.2, "mean_absolute_difference_in_changes_between_members_as_percent_of_their_mean_size": 3.4}, "RPBE against r²SCAN+rVV10": {"on_each_member's_sign": {"agree": 1, "disagree": 2}, "on_each_pair's_order": {"agree": 3, "disagree": 0}, "mean_difference": 1.8, "mean_absolute_difference_as_percent_of_the_mean_size": 142.6, "mean_absolute_difference_in_changes_between_members_as_percent_of_their_mean_size": 3.8}}}, {"quantity": "the adsorption energy, in eV", "methods_and_checks": ["Plane-wave PAW DFT on slabs in the DFT code, with no zero-point terms. A learned potential proposed the structures, r²SCAN+rVV10 converged them, and any other method is a single point on those. This sort of step missed our check against measurements. Against 4 measured apparent activation energies, of silanes with silica's OH and of water with Al–CH₃, with zero-point terms added, r²SCAN+rVV10 was off by 0.27 eV on average (31% of their mean size), and too low in 2. On the same structures the error was 0.26 eV (30%) in HSE06-D3(BJ), 0.28 eV (33%) in rev-vdW-DF2, 0.48 eV (56%) in RPBE. Of 5 differences over 0.3 eV between those cases, r²SCAN+rVV10 had the right sign in 3, and was off by 0.45 eV (55%) on average. One reference was measured in supercritical CO₂, and one is our slope through two measured rates. No barrier of a metal precursor, or on a nitride, was checked. As a rough test of energies, one molecule's ligand exchanges in r²SCAN+rVV10 released this share of a whole cycle's measured heat, which includes the film's condensation: 72% for Al₂O₃. RPBE has no dispersion term, so can put a state that dispersion binds, as it does a large adsorbed molecule, far too high. The methods' agreement is therefore also counted without it."], "members": [{"member": "Br", "note": "Its own record lists a doubt. Its path starts with one bond already parted, for which no saddle was located. Its largest rise ends at a product far above its lowest.", "r²SCAN+rVV10": -2.98, "HSE06-D3(BJ)": -3.18, "rev-vdW-DF2": -2.47, "RPBE": -1.14, "ωB97M-V": -2.94}, {"member": "I", "note": "Its own record lists a doubt. In its adsorbed state a bond of the surface's own has already changed. Its barrier is out of a deeper well, in which a ligand has passed to the surface.", "r²SCAN+rVV10": -3.07, "HSE06-D3(BJ)": -3.41, "rev-vdW-DF2": -2.52, "RPBE": -0.98, "ωB97M-V": -3.02}, {"member": "Me", "r²SCAN+rVV10": -0.65, "HSE06-D3(BJ)": -0.69, "rev-vdW-DF2": -0.38, "RPBE": 0.75, "ωB97M-V": -0.64}, {"member": "OMe (monomer)", "note": "Its own record lists a doubt. In its adsorbed state a bond of the surface's own has already changed.", "r²SCAN+rVV10": -3.35, "HSE06-D3(BJ)": -3.31, "rev-vdW-DF2": -2.83, "RPBE": -0.97, "ωB97M-V": -3.18}], "agreement": {"margin": 0.03, "all methods but RPBE": {"on_each_member's_sign": {"agree": 4, "disagree": 0}, "on_each_pair's_order": {"agree": 5, "disagree": 1}}, "all methods": {"on_each_member's_sign": {"agree": 3, "disagree": 1}, "on_each_pair's_order": {"agree": 3, "disagree": 3}}, "HSE06-D3(BJ) against r²SCAN+rVV10": {"on_each_member's_sign": {"agree": 4, "disagree": 0}, "on_each_pair's_order": {"agree": 5, "disagree": 1}, "mean_difference": -0.135, "mean_absolute_difference_as_percent_of_the_mean_size": 6.2, "mean_absolute_difference_in_changes_between_members_as_percent_of_their_mean_size": 15.9}, "rev-vdW-DF2 against r²SCAN+rVV10": {"on_each_member's_sign": {"agree": 4, "disagree": 0}, "on_each_pair's_order": {"agree": 6, "disagree": 0}, "mean_difference": 0.462, "mean_absolute_difference_as_percent_of_the_mean_size": 18.4, "mean_absolute_difference_in_changes_between_members_as_percent_of_their_mean_size": 10.4}, "ωB97M-V against r²SCAN+rVV10": {"on_each_member's_sign": {"agree": 4, "disagree": 0}, "on_each_pair's_order": {"agree": 6, "disagree": 0}, "mean_difference": 0.0675, "mean_absolute_difference_as_percent_of_the_mean_size": 2.7, "mean_absolute_difference_in_changes_between_members_as_percent_of_their_mean_size": 6.0}, "RPBE against r²SCAN+rVV10": {"on_each_member's_sign": {"agree": 3, "disagree": 1}, "on_each_pair's_order": {"agree": 3, "disagree": 2, "too_close_to_tell": 1}, "mean_difference": 1.93, "mean_absolute_difference_as_percent_of_the_mean_size": 76.7, "mean_absolute_difference_in_changes_between_members_as_percent_of_their_mean_size": 38.9}}}, {"quantity": "the reaction energy, in eV", "methods_and_checks": ["Plane-wave PAW DFT on slabs in the DFT code, with no zero-point terms. A learned potential proposed the structures, r²SCAN+rVV10 converged them, and any other method is a single point on those. This sort of step missed our check against measurements. Against 4 measured apparent activation energies, of silanes with silica's OH and of water with Al–CH₃, with zero-point terms added, r²SCAN+rVV10 was off by 0.27 eV on average (31% of their mean size), and too low in 2. On the same structures the error was 0.26 eV (30%) in HSE06-D3(BJ), 0.28 eV (33%) in rev-vdW-DF2, 0.48 eV (56%) in RPBE. Of 5 differences over 0.3 eV between those cases, r²SCAN+rVV10 had the right sign in 3, and was off by 0.45 eV (55%) on average. One reference was measured in supercritical CO₂, and one is our slope through two measured rates. No barrier of a metal precursor, or on a nitride, was checked. As a rough test of energies, one molecule's ligand exchanges in r²SCAN+rVV10 released this share of a whole cycle's measured heat, which includes the film's condensation: 72% for Al₂O₃. RPBE has no dispersion term, so can put a state that dispersion binds, as it does a large adsorbed molecule, far too high. The methods' agreement is therefore also counted without it."], "members": [{"member": "Br", "note": "Its own record lists a doubt. Its largest rise ends at a product far above its lowest.", "r²SCAN+rVV10": -1.5, "HSE06-D3(BJ)": -1.75, "rev-vdW-DF2": -1.26, "RPBE": -0.4, "ωB97M-V": -1.37}, {"member": "I", "note": "Its own record lists a doubt. Its barrier is out of a deeper well, in which a ligand has passed to the surface.", "r²SCAN+rVV10": -1.48, "HSE06-D3(BJ)": -1.8, "rev-vdW-DF2": -1.21, "RPBE": -0.21, "ωB97M-V": -1.39}, {"member": "Me", "r²SCAN+rVV10": -1.08, "HSE06-D3(BJ)": -1.05, "rev-vdW-DF2": -0.91, "RPBE": -0.25, "ωB97M-V": -0.99}, {"member": "OMe (monomer)", "note": "Its own record lists a doubt. In RPBE another of its products lies lower.", "r²SCAN+rVV10": -2.14, "HSE06-D3(BJ)": -2.16, "rev-vdW-DF2": -1.72, "RPBE": -0.59, "ωB97M-V": -2.07}], "agreement": {"margin": 0.03, "all methods but RPBE": {"on_each_member's_sign": {"agree": 4, "disagree": 0}, "on_each_pair's_order": {"agree": 5, "disagree": 1}}, "all methods": {"on_each_member's_sign": {"agree": 4, "disagree": 0}, "on_each_pair's_order": {"agree": 4, "disagree": 2}}, "HSE06-D3(BJ) against r²SCAN+rVV10": {"on_each_member's_sign": {"agree": 4, "disagree": 0}, "on_each_pair's_order": {"agree": 5, "disagree": 0, "too_close_to_tell": 1}, "mean_difference": -0.14, "mean_absolute_difference_as_percent_of_the_mean_size": 10.0, "mean_absolute_difference_in_changes_between_members_as_percent_of_their_mean_size": 40.0}, "rev-vdW-DF2 against r²SCAN+rVV10": {"on_each_member's_sign": {"agree": 4, "disagree": 0}, "on_each_pair's_order": {"agree": 5, "disagree": 0, "too_close_to_tell": 1}, "mean_difference": 0.275, "mean_absolute_difference_as_percent_of_the_mean_size": 17.7, "mean_absolute_difference_in_changes_between_members_as_percent_of_their_mean_size": 24.4}, "ωB97M-V against r²SCAN+rVV10": {"on_each_member's_sign": {"agree": 4, "disagree": 0}, "on_each_pair's_order": {"agree": 5, "disagree": 0, "too_close_to_tell": 1}, "mean_difference": 0.095, "mean_absolute_difference_as_percent_of_the_mean_size": 6.1, "mean_absolute_difference_in_changes_between_members_as_percent_of_their_mean_size": 5.6}, "RPBE against r²SCAN+rVV10": {"on_each_member's_sign": {"agree": 4, "disagree": 0}, "on_each_pair's_order": {"agree": 4, "disagree": 1, "too_close_to_tell": 1}, "mean_difference": 1.19, "mean_absolute_difference_as_percent_of_the_mean_size": 76.6, "mean_absolute_difference_in_changes_between_members_as_percent_of_their_mean_size": 72.8}}}]}